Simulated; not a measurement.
{"formula": "BaZrF6", "space_group": "P2_1/c", "property": "vacancy", "of": {"defect": "Zr vacancy", "charge": 0}, "method": {"name": "r²SCAN supercell, relaxed in a fixed cell", "program": "dft", "known_error": "In 25 pure metals the vacancy's energy was 0.3 eV from the measured one on average and up to 1.1 eV off, and five vacancies other than O's in compounds with a gap were 0.2 to 1.1 eV too low; no alloy or metallic compound was checked, and of magnetic compounds only two oxides, whose O vacancies were 0.3 and 0.9 eV too high."}, "notes": ["It is in a supercell of 96 atoms that repeats every 10.5 Å.", "In the compound the chemical potential of Zr is at most its element's, and wherever it is lower, the vacancy costs less by as much.", "Only the neutral defect was calculated, though in a crystal with a gap a charged one may cost less.", "The remaining notes are on the crystal's structure and ground state.", "The gap of a halide in r²SCAN is typically 25 to 35% too narrow, by our tests."], "caution": "Some of these results are doubtful; see the notes after them.", "values": {"formation_energy_with_its_atom_put_in_its_element_eV": 21.87, "element_as": "ω-Zr (space group P6/mmm, lower in r²SCAN than its usual form)", "change_of_net_moment_muB": 0.0}, "structure": {"cell": {"a": 6.527, "b": 9.502, "c": 9.199, "beta": 127.25}, "sites": [["Ba", "4e", 0.0892, 0.181, 0.3618], ["Zr", "4e", 0.3802, 0.5362, 0.6355], ["F", "4e", 0.0485, 0.0316, 0.8855], ["F", "4e", 0.1803, 0.719, 0.5302], ["F", "4e", 0.228, 0.04, 0.6777], ["F", "4e", 0.3371, 0.1551, 0.2106], ["F", "4e", 0.426, 0.6041, 0.8595], ["F", "4e", 0.483, 0.6234, 0.4707]], "relaxed_in": "r²SCAN", "starting_structure": "a measured one from the Crystallography Open Database"}, "ground_state": {"method": "r²SCAN", "program": "dft", "energy_above_hull_meV_per_atom": 0, "magnetic_order": "none"}, "notes_on_the_results": {"notes": ["Those differ slightly, which adds to the error of any difference between the runs, and can by itself fail a check.", "With no atom moved, it would take 26.54 eV in a run without spin, and perhaps far less with spin.", "Relaxing moves the nearest atoms: 7 F by between 1.04 Å inwards and 0.67 Å outwards. That counts only the distance from the site, and the whole move is up to 2.22 Å. The distances that shorten by 0.4 Å or more, to under 3.6 Å, are 1 Ba–F from 3.50 to 2.80 Å, 1 Ba–F from 3.37 to 2.84 Å, 1 F–Zr from 3.29 to 2.49 Å, 1 Ba–F from 3.37 to 2.96 Å, 1 Ba–F from 5.10 to 3.01 Å, 1 F–F from 2.61 to 1.41 Å and 14 more, which may include new bonds. One further F atom moves by 1.2 Å.", "The crystal's gap in r²SCAN is 7.26 eV, and the vacancy leaves 2.0 electrons in it, about 0.3 eV above the valence band, and 2.0 electrons in it, about 0.7 eV above the valence band, and 2.0 empty states in it, about 2.9 eV above the valence band, and 2.0 empty states in it, about 3.3 eV above the valence band. Further filled levels lie up to about 0.2 eV above the valence band.", "Many real oxides, nitrides and halides trap a hole on one or two anions beside a cation's vacancy, and a functional without exact exchange tends to spread it. So such a vacancy's empty levels may lie much deeper in the gap, and nothing here shows that it is a shallow acceptor.", "A learned potential (PET-OMat) gave DFT its first guess. It also pushed the atoms around this vacancy to look for other minima, and the lowest that it reached in that way led DFT to a higher form. Ten further starting structures for DFT had a new bond or two between the vacancy's anions, or one anion moved into the empty site. Those gave no clearly lower form. Also relaxed: the same site from a starting structure with bonded anions, 0.03 eV higher (its largest move is F's 1.21 Å, its shortest new contact is F–F at 1.41 Å and its highest filled level lies about 0.6 eV above the valence band); the same site from the undistorted crystal, 0.07 eV higher (its largest move is F's 1.98 Å, its shortest new contact is F–F at 1.40 Å and its highest filled level lies about 0.6 eV above the valence band); the same site from a starting structure with an anion in the empty site, 0.25 eV higher (its largest move is F's 1.39 Å, its shortest new contact is F–F at 1.43 Å and its highest filled level lies about 0.7 eV above the valence band); the same site from a pushed guess, 0.29 eV higher; the same site from a starting structure with bonded anions, 0.39 eV higher; the same site from a starting structure with an anion in the empty site, 0.91 eV higher; the same site from a starting structure with bonded anions, 0.95 eV higher; the same site from a starting structure with an anion in the empty site, 1.07 eV higher; the same site from a starting structure with an anion in the empty site, 1.40 eV higher."]}, "run_times": {"this_property": ["The learned potential PET-OMat, relaxations of a supercell with a vacancy (95 atoms, 1 defect position): 1.7 min on 16 vCPUs (Intel Xeon).", "r²SCAN relaxation in a fixed cell, 19 runs (6 k-points): from 41 s (96 atoms, 9 steps) to 8.7 min (95 atoms, spin-polarised, 22 steps) on 16 vCPUs, summing to 61 min.", "r²SCAN single point, 32 runs: from 13 s (32 atoms, 54 k-points) to 2.0 min (95 atoms, 6 k-points, spin-polarised) on 16 vCPUs, summing to 33 min.", "r²SCAN single point (32 atoms, 18 k-points): 15 s on 4 vCPUs (Intel Xeon).", "r²SCAN single point, 3 runs (95 atoms, 6 k-points, spin-polarised): 3.9 to 6.3 min each on 16 vCPUs (Intel Xeon), summing to 14 min.", "Together these used 29 vCPU-hours.", "Its runs, timed or not, include those on the perfect crystal, but not any shared ones behind its element's energy."]}}